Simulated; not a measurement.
{"formula": "Ca2Mg(BO3)2", "space_group": "C2/m", "property": "electronic permittivity and Born charges", "method": {"name": "HSE06 perturbation theory, with the ions held, on the structure from r²SCAN", "program": "dft", "known_error": "In our tests of HSE06 on 19 crystals without moments, the electronic permittivity was typically 2% from the measured one, and at worst 35% too low."}, "notes": ["The indices and the reflectance, at normal incidence, hold well below the gap and above the vibrations, and the polarisability is by Clausius and Mossotti's relation. A single permittivity is a mean over directions, and the single index and the reflectance follow from the mean electronic permittivity. The principal indices are listed lowest first, and the birefringence is their spread.", "Tensors have x along a and y in the plane of a and b, and a Born tensor is that of the atom at its site's listed position, with a row for each direction of the field. An element's sites are numbered in the structure's order.", "The structure's stability wasn't tested in HSE06.", "The remaining notes are on the crystal's structure and ground state.", "The gap in r²SCAN is typically 20 to 30% too narrow, by our tests."], "structure": {"cell": {"a": 8.684, "b": 5.056, "c": 5.887, "beta": 118.44}, "sites": [["Ca", "4i", 0.2046, 0, 0.6808], ["Mg", "2a", 0, 0, 0], ["B", "4i", 0.4467, 0, 0.24], ["O", "4i", 0.2696, 0, 0.1384], ["O", "8j", 0.0401, 0.2663, 0.2872]], "relaxed_in": "r²SCAN", "starting_structure": "a calculated one, made by putting other elements into a structure from the Materials Project or the Crystallography Open Database and relaxing it with the learned potential PET-OMat"}, "values": {"electronic_permittivity": 2.94, "refractive_index": 1.72, "principal_refractive_indices": [1.667, 1.73, 1.748], "birefringence": 0.081, "reflectance_below_the_gap": 0.069, "electronic_polarisability_Å3_per_formula_unit": 10.7, "electronic_permittivity_tensor": [[3.03, 0, 0.09], [0, 2.99, 0], [0.09, 0, 2.81]], "born_charges_e": [{"site": "Ca", "mean": 2.46, "tensor": [[2.47, 0, 0.03], [0, 2.51, 0], [-0.03, 0, 2.4]]}, {"site": "Mg", "mean": 2.17, "tensor": [[2.31, 0, -0.04], [0, 2.15, 0], [0.07, 0, 2.06]]}, {"site": "B", "mean": 1.97, "tensor": [[2.35, 0, 0.65], [0, 2.5, 0], [0.73, 0, 1.07]]}, {"site": "O1", "mean": -1.81, "tensor": [[-2.28, 0, -0.49], [0, -1.55, 0], [-0.49, 0, -1.59]]}, {"site": "O2", "mean": -1.86, "tensor": [[-1.85, 0.29, -0.09], [0.26, -2.26, 0.16], [-0.12, 0.17, -1.45]]}]}, "ground_state": {"method": "r²SCAN", "program": "dft", "energy_above_hull_meV_per_atom": 7, "magnetic_order": "none"}, "run_times": {"this_property": ["HSE06 single point (11 atoms, 24 k-points): 7 s on 16 vCPUs (AMD EPYC).", "HSE06 DFPT permittivity and Born charges with their ground state (11 atoms, 24 k-points, further k-points of its own for the field's response): 31 s on 16 vCPUs (AMD EPYC).", "Together these used 10 vCPU-minutes."]}}